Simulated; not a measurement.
{"formula": "Ba2ThRuO6", "space_group": "C2/m", "property": "effective masses", "method": {"name": "r²SCAN without spin–orbit coupling or phonons, as the bare bands' conductivity masses, averaged over each edge's carriers at 300 K", "program": "The DFT code and BoltzTraP2 26.3.1"}, "notes": ["A carrier's mass is the harmonic mean over directions.", "The distance to the next band is the least at one k-point, among the states within 0.1 eV of the edge.", "The moments are held in their order, which a real crystal may have lost at 300 K. Another order, even of nearly the same energy, can halve or double a heavy mass.", "Values are capped at 50 mₑ. A heavier mass is only rough, and the interpolation's noise can make it far too light.", "In reality an actinide's 5f bands are much changed by spin–orbit coupling and by correlation, which are left out, so the figures for any edge that is made of them are only a rough guide.", "The remaining notes are on the crystal's structure and ground state.", "The magnetic orders were compared without spin–orbit coupling, which is strong on Ru, and can change which is lowest.", "r²SCAN can choose the wrong magnetic order, or give one to a crystal that really has none."], "caution": "Some of these results are doubtful; see the notes after them.", "values": {"electron_mass_mₑ": 16, "electron_masses_by_direction_mₑ": {"at 26° from [101]": 14, "along b": 16, "at 9° from [10−1]": 21}, "electron_density_of_states_mass_mₑ": 9.6, "effective_density_of_conduction_states_at_300_K_per_cm3": 7.5e+20, "distance_to_the_next_conduction_band_of_its_spin_eV": 0.0, "hole_mass_mₑ": 2.5, "hole_masses_by_direction_mₑ": {"along b": 1.6, "along c": 1.7, "normal to the bc plane": "over 50"}, "hole_density_of_states_mass_mₑ": 3.2, "effective_density_of_valence_states_at_300_K_per_cm3": 1.4e+20, "distance_to_the_next_valence_band_of_its_spin_eV": 0.59}, "structure": {"cell": {"a": 10.369, "b": 6.053, "c": 6.078, "beta": 125.44}, "sites": [["Ba", "4i", 0.2486, 0, 0.745], ["Th", "2a", 0, 0, 0], ["Ru", "2d", 0, 0.5, 0.5], ["O", "4i", 0.2706, 0, 0.2312], ["O", "8j", 0.0201, 0.2625, 0.2843]], "relaxed_in": "r²SCAN", "starting_structure": "a calculated one from the Alexandria database"}, "ground_state": {"method": "r²SCAN", "program": "dft", "energy_above_hull_meV_per_atom": 46, "magnetic_order": "antiferromagnetic"}, "notes_on_the_results": {"notes": ["Holes: 1.65 mₑ along b, 1.71 along c and 55 normal to the bc plane, with a harmonic mean of 2.48. Their density-of-states mass, with all bands and valleys, is 3.18 mₑ. At the edge's own wavevector, the next band of its spin lies 0.62 eV lower. Among the states within 0.1 eV of the edge, that vertical distance falls to about 0.59 eV.", "The gap of these bands, 0.32 eV, is well under HSE06's, 1.83, but HSE06 can overstate the gaps of such compounds, so either may be the nearer.", "The real crystal may be a metal, without these band edges.", "The magnetic cell is twice as large as the crystal's primitive cell. That folds the bands, so the next band can be the same one, brought from another wavevector.", "The remaining notes are on the crystal's structure and ground state.", "The crystal's relaxation began in space group Fm-3m with 10 atoms in the primitive cell, and didn't keep that symmetry.", "Against the structure on which the magnetic orders were first compared, the lowest one's relaxation strains the crystal by up to 1.3% and shifts atoms by up to 0.23 Å.", "Without a U, the gap in r²SCAN of a compound with moments on an open d shell can be several times too narrow."], "on_the_method": {"known_error": "We have no test on magnets or on bands as narrow as its electrons', whose masses depend strongly on the functional, and whose real carriers often hop as small polarons."}}, "run_times": {"this_property": ["r²SCAN single point with band energies, 5 runs (20 atoms, 108 k-points, spin-polarised): from 22 s (bands at 63 k-points) to 93 s (bands at 320 k-points) on 16 vCPUs, summing to 4.5 min.", "BoltzTraP2, band interpolation and Boltzmann transport (20 atoms, 6 bands, 375 irreducible k-points): 6 s on 4 vCPUs (AMD EPYC).", "Together these used 72 vCPU-minutes."]}}